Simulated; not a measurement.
{"material": "amorphous HfO₂ on Ga₂AsSb", "family": "amorphous insulators on silicon, germanium and other cubic channels", "design": {"channel": "Ga2AsSb", "host": "Hf", "guest": null, "share": 0.3, "nitrogen": 0}, "what": "one periodic stack of amorphous HfO₂ and Ga₂AsSb(001), with two interfaces", "formula": "Ga48Hf46As20O104Sb20", "method": "A stack is periodic, with two abrupt interfaces on Ga₂AsSb(001), and has no native oxide, interlayer, hydrogen or fixed charge. Both of the channel's faces end in Ga. The insulator has just enough extra anions to take the electrons of the faces' cut bonds. The channel is an unstrained, ordered cell of eight atoms, and not a random alloy. The insulator was melted and quenched between the faces by the learned potential PET-MAD, with every mass set to 25 u, under restraints that keep the channel whole, its back bonds free of anions, the anions apart and the film unpolarised. Then r²SCAN relaxed it for up to about eight steps at one k-point, with the channel's inner planes held, and lined up the two sides by the potentials at their atoms. The insulator's edges are medians over 6 cells of the glass alone, which PET-MAD quenched and r²SCAN relaxed. They are from PBE0 with 1/ε∞ of exact exchange, in one snapshot of PET-MAD's zero-point and 300 K vibrations. The channel's edges are HSE06's at r²SCAN's lattice, with the valence edge raised as spin–orbit coupling raises r²SCAN's. The code is our DFT code, but for the channel's lattice and spin–orbit shift and the glass's ε∞, which are VASP's.", "check_against_measurements": {"summary": "This method failed its check, against internal photoemission from one group on 12 channels and photoemission from seven groups on silicon. Between channels, a change in the insulator's conduction edge over the channel's valence edge was 0.68 eV off (root mean square), where 0.5 was allowed and predicting no change gives 0.70. A change of insulator was 0.69 eV off for electrons, against 0.64, and 0.87 for holes, against 0.92. Without silica, both were about twice as far off as predicting no change. Against internal photoemission, the conduction edges of insulators other than silica lay 0.5 eV too low on silicon, on average, and 0.5 eV too high on germanium. Barriers for holes were 0.7 eV too high on average, and Al₂O₃'s and HfO₂'s on silicon 0.9 to 2.3 eV too high. Nine of the alloy channels weren't compared, SiGe among them. The channel's gap, which the barrier for electrons subtracts, is unchecked, as are the density, the permittivity and the bonds.", "properties": {}}, "caveats": ["The potential feels no long-range field, and it sets where the ions near the interface end up, and so the interface's dipole. Melting eight pairs again in r²SCAN moved their mean barriers by up to 0.7 eV, and the standard errors leave that out.", "A stack has a gap if r²SCAN gives it over 0.3 eV at its one k-point. The others are averaged in, and the mean is unsound if they are the majority.", "By our own rule, a cell is partly crystallised if its cations' strongest Bragg peak is over half a perfect crystal's. Glassy ones have 0.15 to 0.4 of it, and some lie between.", "The hybrid's gaps of these glasses can miss those of real films by about 2 eV either way. Silica's is 9.9 eV against a measured 8.9 (Afanas'ev and Stesmans, 2000)."], "this_stack": {"electron_barrier_ev": 2.478, "hole_barrier_ev": 3.349, "r2scan_gap_at_one_k_point_ev": 1.245}, "mean_of_all_stacks": {"electron_barrier_ev": 2.563, "hole_barrier_ev": 3.264, "percent_with_a_gap": 100.0}, "partly_crystallised": false, "strongest_bragg_peak_of_the_cations": 0.291, "mean_atom_of_the_channel_faces": {"bonds_to_insulator_anions": 2.0, "bonds_to_insulator_cations": 0.0, "bonds_along_the_face": 0.0, "share_with_under_four_bonds": 0.062}, "largest_force_left_ev_angstrom": 0.079, "quench_ps": 13.8, "structure_from_learned_potential": {"lattice_angstrom": [[11.814, 0.0, 0.0], [0.0, 11.814, 0.0], [0.0, 0.0, 31.296]], "sites_fractional": [["Ga", 0.978, 0.9653, 0.4782], ["Ga", 0.2955, 0.2771, 0.4674], ["Ga", 0.9751, 0.4563, 0.4571], ["Ga", 0.2702, 0.7925, 0.4666], ["Ga", 0.4974, 0.9826, 0.4688], ["Ga", 0.7516, 0.2854, 0.4849], ["Ga", 0.4978, 0.4836, 0.4804], ["Ga", 0.7684, 0.7795, 0.4686], ["As", 0.139, 0.3694, 0.4241], ["Sb", 0.3816, 0.1202, 0.419], ["As", 0.1227, 0.8848, 0.4237], ["Sb", 0.3763, 0.6216, 0.4295], ["As", 0.6315, 0.3854, 0.4288], ["Sb", 0.8693, 0.129, 0.4358], ["As", 0.6316, 0.8785, 0.4226], ["Sb", 0.8812, 0.63, 0.4225], ["Ga", 0.0055, 0.2415, 0.3805], ["Ga", 0.2381, 0.0021, 0.3754], ["Ga", 0.0178, 0.7521, 0.3767], ["Ga", 0.2439, 0.5049, 0.3776], ["Ga", 0.5179, 0.255, 0.3784], ["Ga", 0.7466, 0.0096, 0.3794], ["Ga", 0.5105, 0.7475, 0.3794], ["Ga", 0.7421, 0.5034, 0.3777], ["As", 0.125, 0.125, 0.3303], ["Sb", 0.375, 0.375, 0.3303], ["As", 0.125, 0.625, 0.3303], ["Sb", 0.375, 0.875, 0.3303], ["As", 0.625, 0.125, 0.3303], ["Sb", 0.875, 0.375, 0.3303], ["As", 0.625, 0.625, 0.3303], ["Sb", 0.875, 0.875, 0.3303], ["Ga", 0.0087, 0.0, 0.2831], ["Ga", 0.2413, 0.25, 0.2831], ["Ga", 0.0087, 0.5, 0.2831], ["Ga", 0.2413, 0.75, 0.2831], ["Ga", 0.5087, 0.0, 0.2831], ["Ga", 0.7413, 0.25, 0.2831], ["Ga", 0.5087, 0.5, 0.2831], ["Ga", 0.7413, 0.75, 0.2831], ["As", 0.125, 0.375, 0.2359], ["Sb", 0.375, 0.125, 0.2359], ["As", 0.125, 0.875, 0.2359], ["Sb", 0.375, 0.625, 0.2359], ["As", 0.625, 0.375, 0.2359], ["Sb", 0.875, 0.125, 0.2359], ["As", 0.625, 0.875, 0.2359], ["Sb", 0.875, 0.625, 0.2359], ["Ga", 0.0087, 0.25, 0.1887], ["Ga", 0.2413, 0.0, 0.1887], ["Ga", 0.0087, 0.75, 0.1887], ["Ga", 0.2413, 0.5, 0.1887], ["Ga", 0.5087, 0.25, 0.1887], ["Ga", 0.7413, 0.0, 0.1887], ["Ga", 0.5087, 0.75, 0.1887], ["Ga", 0.7413, 0.5, 0.1887], ["As", 0.125, 0.125, 0.1416], ["Sb", 0.375, 0.375, 0.1416], ["As", 0.125, 0.625, 0.1416], ["Sb", 0.375, 0.875, 0.1416], ["As", 0.625, 0.125, 0.1416], ["Sb", 0.875, 0.375, 0.1416], ["As", 0.625, 0.625, 0.1416], ["Sb", 0.875, 0.875, 0.1416], ["Ga", 0.0114, 0.0001, 0.0975], ["Ga", 0.2404, 0.2518, 0.0912], ["Ga", 0.0241, 0.491, 0.0895], ["Ga", 0.242, 0.7444, 0.0925], ["Ga", 0.5142, 0.9968, 0.094], ["Ga", 0.7387, 0.2526, 0.0952], ["Ga", 0.5002, 0.5103, 0.0951], ["Ga", 0.7463, 0.7439, 0.0944], ["As", 0.1243, 0.3565, 0.0389], ["Sb", 0.3901, 0.129, 0.0468], ["As", 0.1209, 0.8795, 0.0498], ["Sb", 0.3673, 0.6161, 0.0405], ["As", 0.6268, 0.3896, 0.0515], ["Sb", 0.8688, 0.1133, 0.0511], ["As", 0.6272, 0.8662, 0.0478], ["Sb", 0.8849, 0.6278, 0.0458], ["Ga", 0.9859, 0.1727, 0.9866], ["Ga", 0.2339, 0.0137, 0.0081], ["Ga", 0.979, 0.7901, 0.0002], ["Ga", 0.2762, 0.4465, 0.99], ["Ga", 0.5049, 0.2868, 0.0041], ["Ga", 0.7616, 0.9692, 0.0017], ["Ga", 0.5191, 0.7383, 0.0006], ["Ga", 0.7288, 0.522, 0.0038], ["O", 0.5962, 0.9591, 0.7067], ["O", 0.1739, 0.5878, 0.6581], ["Hf", 0.5834, 0.556, 0.6828], ["Hf", 0.057, 0.5982, 0.7081], ["Hf", 0.8625, 0.2715, 0.6725], ["O", 0.5362, 0.0744, 0.5131], ["O", 0.9825, 0.4488, 0.6664], ["Hf", 0.8704, 0.9619, 0.9114], ["O", 0.3034, 0.2973, 0.7493], ["Hf", 0.162, 0.893, 0.5647], ["Hf", 0.4045, 0.9191, 0.9145], ["O", 0.6121, 0.2398, 0.8719], ["O", 0.7892, 0.8858, 0.6604], ["O", 0.9129, 0.1785, 0.5526], ["Hf", 0.8214, 0.5172, 0.7399], ["O", 0.9467, 0.5554, 0.8866], ["O", 0.5252, 0.3827, 0.7006], ["O", 0.2635, 0.9572, 0.9521], ["O", 0.112, 0.7261, 0.7449], ["Hf", 0.0824, 0.5989, 0.9284], ["O", 0.1684, 0.0244, 0.6631], ["Hf", 0.6356, 0.576, 0.9177], ["Hf", 0.5184, 0.1823, 0.8174], ["O", 0.4365, 0.5501, 0.746], ["O", 0.9999, 0.4997, 0.9678], ["O", 0.8671, 0.2639, 0.9598], ["Hf", 0.133, 0.4335, 0.631], ["O", 0.7711, 0.9139, 0.7744], ["Hf", 0.6393, 0.2704, 0.7254], ["O", 0.9791, 0.0775, 0.9372], ["O", 0.3806, 0.8758, 0.6539], ["O", 0.7626, 0.1417, 0.7083], ["O", 0.7622, 0.5349, 0.6727], ["O", 0.2378, 0.529, 0.9402], ["O", 0.6306, 0.4947, 0.8576], ["O", 0.1646, 0.1086, 0.7465], ["O", 0.3809, 0.1215, 0.6791], ["O", 0.5062, 0.3396, 0.5849], ["O", 0.5106, 0.1802, 0.7517], ["O", 0.8099, 0.6937, 0.5943], ["O", 0.5165, 0.5465, 0.5356], ["Hf", 0.7148, 0.359, 0.8326], ["O", 0.6234, 0.6291, 0.981], ["Hf", 0.2264, 0.238, 0.5688], ["O", 0.811, 0.3303, 0.8826], ["O", 0.6568, 0.5613, 0.7435], ["O", 0.4005, 0.2685, 0.8545], ["Hf", 0.4732, 0.8488, 0.7099], ["O", 0.2618, 0.7864, 0.805], ["O", 0.5852, 0.2435, 0.9549], ["Hf", 0.757, 0.974, 0.7121], ["O", 0.8192, 0.1067, 0.8768], ["O", 0.7738, 0.9045, 0.8583], ["Hf", 0.3194, 0.0304, 0.6324], ["O", 0.1162, 0.2778, 0.8035], ["O", 0.0168, 0.4903, 0.5839], ["O", 0.0101, 0.2422, 0.7118], ["O", 0.7938, 0.353, 0.7269], ["Hf", 0.0478, 0.0724, 0.6987], ["O", 0.3916, 0.348, 0.9676], ["O", 0.3988, 0.5288, 0.6572], ["O", 0.9013, 0.6717, 0.7372], ["O", 0.9918, 0.9182, 0.597], ["O", 0.8133, 0.4934, 0.8062], ["Hf", 0.5585, 0.5539, 0.7978], ["O", 0.679, 0.6853, 0.8143], ["O", 0.5681, 0.7778, 0.5664], ["O", 0.0655, 0.9915, 0.525], ["Hf", 0.3594, 0.4239, 0.7112], ["O", 0.3804, 0.1598, 0.5905], ["O", 0.7052, 0.6701, 0.5016], ["Hf", 0.8972, 0.8048, 0.6277], ["O", 0.4874, 0.8598, 0.8589], ["O", 0.1175, 0.1241, 0.8617], ["Hf", 0.1894, 0.2933, 0.8657], ["Hf", 0.6641, 0.6396, 0.5589], ["O", 0.5787, 0.38, 0.7892], ["Hf", 0.0759, 0.1003, 0.8022], ["Hf", 0.1454, 0.0551, 0.9199], ["Hf", 0.7311, 0.2039, 0.9227], ["O", 0.506, 0.818, 0.7771], ["O", 0.745, 0.6847, 0.8951], ["O", 0.334, 0.9273, 0.5744], ["Hf", 0.0038, 0.0898, 0.5908], ["O", 0.3736, 0.0843, 0.8076], ["O", 0.2539, 0.4442, 0.8551], ["Hf", 0.4115, 0.7962, 0.5503], ["O", 0.4033, 0.6092, 0.8218], ["Hf", 0.4342, 0.2317, 0.9145], ["Hf", 0.9748, 0.8124, 0.7644], ["Hf", 0.8766, 0.5357, 0.622], ["Hf", 0.1226, 0.3434, 0.7438], ["O", 0.9342, 0.1179, 0.6494], ["Hf", 0.4769, 0.212, 0.5391], ["O", 0.3088, 0.1877, 0.516], ["O", 0.9569, 0.9379, 0.7188], ["O", 0.1859, 0.6796, 0.8788], ["O", 0.0018, 0.4706, 0.747], ["O", 0.5498, 0.7147, 0.6824], ["Hf", 0.6766, 0.3617, 0.5963], ["O", 0.9645, 0.6705, 0.6555], ["O", 0.4689, 0.5758, 0.9113], ["O", 0.0629, 0.3439, 0.9008], ["O", 0.7482, 0.4692, 0.9473], ["O", 0.5919, 0.5213, 0.6162], ["O", 0.275, 0.3995, 0.5916], ["O", 0.9632, 0.7422, 0.8255], ["O", 0.4244, 0.3486, 0.4953], ["Hf", 0.8392, 0.6357, 0.8462], ["O", 0.6013, 0.0262, 0.8185], ["O", 0.8733, 0.8636, 0.4947], ["Hf", 0.2981, 0.6512, 0.7663], ["O", 0.1763, 0.7966, 0.6171], ["O", 0.4772, 0.8173, 0.9536], ["Hf", 0.6347, 0.8473, 0.8232], ["O", 0.0792, 0.2684, 0.6063], ["O", 0.036, 0.9157, 0.8917], ["O", 0.2134, 0.5149, 0.7424], ["O", 0.3289, 0.7273, 0.712], ["O", 0.2626, 0.1948, 0.914], ["O", 0.1769, 0.0735, 0.5859], ["O", 0.7664, 0.4929, 0.5708], ["O", 0.0624, 0.7407, 0.9557], ["O", 0.2271, 0.7789, 0.5239], ["Hf", 0.3459, 0.1242, 0.74], ["O", 0.6678, 0.2778, 0.5361], ["O", 0.1389, 0.1237, 0.9827], ["Hf", 0.9192, 0.4029, 0.9262], ["O", 0.8681, 0.877, 0.9712], ["Hf", 0.1316, 0.8255, 0.8512], ["O", 0.2076, 0.3631, 0.6823], ["O", 0.3656, 0.6619, 0.5896], ["O", 0.2669, 0.9262, 0.8687], ["O", 0.6879, 0.2859, 0.6559], ["O", 0.0767, 0.9246, 0.8002], ["Hf", 0.4277, 0.4926, 0.5933], ["Hf", 0.2954, 0.7131, 0.6469], ["O", 0.468, 0.0693, 0.9132], ["O", 0.7399, 0.0426, 0.9487], ["O", 0.888, 0.3773, 0.4967], ["O", 0.9191, 0.1051, 0.7883], ["Hf", 0.776, 0.0616, 0.8176], ["O", 0.1178, 0.3092, 0.5264], ["O", 0.8562, 0.3429, 0.6121], ["Hf", 0.9702, 0.3385, 0.5539], ["Hf", 0.3255, 0.573, 0.8805], ["Hf", 0.3779, 0.9113, 0.8085], ["O", 0.4118, 0.8568, 0.4884], ["O", 0.3573, 0.9509, 0.7441], ["O", 0.7052, 0.2122, 0.7953]]}, "structure_after_r2scan": {"lattice_angstrom": [[11.814, 0.0, 0.0], [0.0, 11.814, 0.0], [0.0, 0.0, 31.296]], "sites_fractional": [["Ga", 0.9669, 0.964, 0.4775], ["Ga", 0.2923, 0.2742, 0.4646], ["Ga", 0.97, 0.4516, 0.4581], ["Ga", 0.2617, 0.7918, 0.4655], ["Ga", 0.4924, 0.9802, 0.4691], ["Ga", 0.7404, 0.2834, 0.4849], ["Ga", 0.49, 0.4824, 0.4797], ["Ga", 0.7658, 0.7738, 0.4683], ["As", 0.1346, 0.3677, 0.4242], ["Sb", 0.3817, 0.118, 0.4181], ["As", 0.1168, 0.8871, 0.4233], ["Sb", 0.3712, 0.6222, 0.4296], ["As", 0.6272, 0.3871, 0.4288], ["Sb", 0.8619, 0.1289, 0.4359], ["As", 0.629, 0.8767, 0.4235], ["Sb", 0.8812, 0.6272, 0.4229], ["Ga", 0.0025, 0.2392, 0.3804], ["Ga", 0.2366, 0.0008, 0.3751], ["Ga", 0.0164, 0.7505, 0.3765], ["Ga", 0.2412, 0.5037, 0.3774], ["Ga", 0.5174, 0.2545, 0.3779], ["Ga", 0.7434, 0.0075, 0.3792], ["Ga", 0.5088, 0.7466, 0.3795], ["Ga", 0.7416, 0.5026, 0.3775], ["As", 0.125, 0.125, 0.3303], ["Sb", 0.375, 0.375, 0.3303], ["As", 0.125, 0.625, 0.3303], ["Sb", 0.375, 0.875, 0.3303], ["As", 0.625, 0.125, 0.3303], ["Sb", 0.875, 0.375, 0.3303], ["As", 0.625, 0.625, 0.3303], ["Sb", 0.875, 0.875, 0.3303], ["Ga", 0.0087, 0.0, 0.2831], ["Ga", 0.2413, 0.25, 0.2831], ["Ga", 0.0087, 0.5, 0.2831], ["Ga", 0.2413, 0.75, 0.2831], ["Ga", 0.5087, 0.0, 0.2831], ["Ga", 0.7413, 0.25, 0.2831], ["Ga", 0.5087, 0.5, 0.2831], ["Ga", 0.7413, 0.75, 0.2831], ["As", 0.125, 0.375, 0.2359], ["Sb", 0.375, 0.125, 0.2359], ["As", 0.125, 0.875, 0.2359], ["Sb", 0.375, 0.625, 0.2359], ["As", 0.625, 0.375, 0.2359], ["Sb", 0.875, 0.125, 0.2359], ["As", 0.625, 0.875, 0.2359], ["Sb", 0.875, 0.625, 0.2359], ["Ga", 0.0087, 0.25, 0.1887], ["Ga", 0.2413, 0.0, 0.1887], ["Ga", 0.0087, 0.75, 0.1887], ["Ga", 0.2413, 0.5, 0.1887], ["Ga", 0.5087, 0.25, 0.1887], ["Ga", 0.7413, 0.0, 0.1887], ["Ga", 0.5087, 0.75, 0.1887], ["Ga", 0.7413, 0.5, 0.1887], ["As", 0.125, 0.125, 0.1416], ["Sb", 0.375, 0.375, 0.1416], ["As", 0.125, 0.625, 0.1416], ["Sb", 0.375, 0.875, 0.1416], ["As", 0.625, 0.125, 0.1416], ["Sb", 0.875, 0.375, 0.1416], ["As", 0.625, 0.625, 0.1416], ["Sb", 0.875, 0.875, 0.1416], ["Ga", 0.0084, 0.0025, 0.0973], ["Ga", 0.2377, 0.2525, 0.0911], ["Ga", 0.0205, 0.4925, 0.0892], ["Ga", 0.2393, 0.7453, 0.0925], ["Ga", 0.5114, 0.9994, 0.0942], ["Ga", 0.7367, 0.2539, 0.0949], ["Ga", 0.4981, 0.512, 0.095], ["Ga", 0.7446, 0.7446, 0.0945], ["As", 0.1173, 0.3562, 0.0384], ["Sb", 0.3839, 0.1275, 0.046], ["As", 0.1148, 0.878, 0.0498], ["Sb", 0.3616, 0.6154, 0.0405], ["As", 0.6223, 0.3895, 0.0512], ["Sb", 0.8635, 0.1138, 0.051], ["As", 0.622, 0.8661, 0.0487], ["Sb", 0.8789, 0.6268, 0.045], ["Ga", 0.9761, 0.1751, 0.9858], ["Ga", 0.2256, 0.0126, 0.008], ["Ga", 0.9699, 0.7916, 0.0003], ["Ga", 0.2676, 0.4489, 0.9901], ["Ga", 0.4955, 0.288, 0.0046], ["Ga", 0.7535, 0.9699, 0.0024], ["Ga", 0.5118, 0.7403, 0.0015], ["Ga", 0.7214, 0.5226, 0.0029], ["O", 0.5792, 0.9594, 0.7041], ["O", 0.1588, 0.5865, 0.6575], ["Hf", 0.5662, 0.5545, 0.6831], ["Hf", 0.0404, 0.5939, 0.7073], ["Hf", 0.8458, 0.2688, 0.6729], ["O", 0.5242, 0.0725, 0.5144], ["O", 0.9676, 0.4504, 0.6666], ["Hf", 0.8582, 0.9637, 0.9113], ["O", 0.2882, 0.2958, 0.7483], ["Hf", 0.1469, 0.892, 0.5627], ["Hf", 0.3943, 0.9179, 0.9148], ["O", 0.5944, 0.2414, 0.8722], ["O", 0.7776, 0.8812, 0.6607], ["O", 0.8952, 0.177, 0.5535], ["Hf", 0.8043, 0.5159, 0.7397], ["O", 0.9337, 0.5549, 0.8856], ["O", 0.5088, 0.3833, 0.7013], ["O", 0.2521, 0.9549, 0.9521], ["O", 0.1008, 0.7211, 0.7446], ["Hf", 0.0697, 0.5986, 0.9283], ["O", 0.149, 0.0243, 0.662], ["Hf", 0.6225, 0.5789, 0.918], ["Hf", 0.5007, 0.1842, 0.8171], ["O", 0.4204, 0.5514, 0.7452], ["O", 0.9866, 0.498, 0.9666], ["O", 0.8549, 0.265, 0.9593], ["Hf", 0.1173, 0.432, 0.6299], ["O", 0.7434, 0.9194, 0.774], ["Hf", 0.6224, 0.268, 0.7242], ["O", 0.9681, 0.0801, 0.9362], ["O", 0.3629, 0.8758, 0.6533], ["O", 0.7469, 0.1396, 0.7081], ["O", 0.7464, 0.5335, 0.6731], ["O", 0.2257, 0.533, 0.9412], ["O", 0.6151, 0.4959, 0.8582], ["O", 0.1482, 0.1086, 0.7457], ["O", 0.3625, 0.1198, 0.6782], ["O", 0.4904, 0.3383, 0.5848], ["O", 0.4942, 0.1792, 0.751], ["O", 0.7934, 0.6917, 0.5941], ["O", 0.503, 0.545, 0.5356], ["Hf", 0.6972, 0.3599, 0.8328], ["O", 0.6151, 0.6308, 0.9815], ["Hf", 0.2109, 0.2374, 0.5675], ["O", 0.7959, 0.3304, 0.8818], ["O", 0.64, 0.5592, 0.7438], ["O", 0.3815, 0.265, 0.8552], ["Hf", 0.4561, 0.8492, 0.7088], ["O", 0.2493, 0.787, 0.8044], ["O", 0.5733, 0.2443, 0.9553], ["Hf", 0.7392, 0.9723, 0.7113], ["O", 0.8025, 0.1069, 0.877], ["O", 0.7592, 0.9055, 0.8577], ["Hf", 0.3015, 0.0299, 0.6311], ["O", 0.1039, 0.2759, 0.8033], ["O", 0.9991, 0.4889, 0.5842], ["O", 0.9917, 0.2404, 0.712], ["O", 0.7762, 0.3515, 0.7271], ["Hf", 0.0302, 0.0707, 0.6984], ["O", 0.3815, 0.3496, 0.968], ["O", 0.3828, 0.5261, 0.6568], ["O", 0.8883, 0.6693, 0.7371], ["O", 0.9753, 0.9168, 0.5956], ["O", 0.7964, 0.4929, 0.806], ["Hf", 0.5412, 0.5537, 0.7982], ["O", 0.6622, 0.685, 0.8144], ["O", 0.5521, 0.7756, 0.5669], ["O", 0.0526, 0.9939, 0.5245], ["Hf", 0.3421, 0.4248, 0.711], ["O", 0.3638, 0.1586, 0.5895], ["O", 0.6942, 0.6699, 0.5016], ["Hf", 0.883, 0.8026, 0.6265], ["O", 0.4733, 0.8594, 0.8586], ["O", 0.1093, 0.1198, 0.8609], ["Hf", 0.1808, 0.2893, 0.8651], ["Hf", 0.6495, 0.6393, 0.558], ["O", 0.5576, 0.38, 0.7911], ["Hf", 0.0618, 0.0995, 0.802], ["Hf", 0.1346, 0.0537, 0.92], ["Hf", 0.7182, 0.2053, 0.9229], ["O", 0.4917, 0.8201, 0.776], ["O", 0.7332, 0.6855, 0.8947], ["O", 0.3187, 0.9254, 0.5738], ["Hf", 0.9885, 0.0876, 0.5904], ["O", 0.355, 0.0855, 0.8068], ["O", 0.2443, 0.4418, 0.8582], ["Hf", 0.397, 0.795, 0.5494], ["O", 0.3863, 0.6082, 0.8214], ["Hf", 0.4216, 0.231, 0.9153], ["Hf", 0.9672, 0.8091, 0.7639], ["Hf", 0.8597, 0.5351, 0.6219], ["Hf", 0.1063, 0.3411, 0.7434], ["O", 0.918, 0.117, 0.6492], ["Hf", 0.4639, 0.2114, 0.5384], ["O", 0.2955, 0.1922, 0.5149], ["O", 0.9404, 0.937, 0.7201], ["O", 0.1699, 0.6779, 0.8777], ["O", 0.9857, 0.4675, 0.7467], ["O", 0.5328, 0.7132, 0.6828], ["Hf", 0.6598, 0.3604, 0.5963], ["O", 0.9492, 0.6701, 0.6553], ["O", 0.4551, 0.5845, 0.9119], ["O", 0.0516, 0.3399, 0.9], ["O", 0.7351, 0.4694, 0.9462], ["O", 0.5753, 0.519, 0.6166], ["O", 0.259, 0.3994, 0.5909], ["O", 0.9481, 0.7422, 0.8244], ["O", 0.4182, 0.3463, 0.4938], ["Hf", 0.8257, 0.6352, 0.8458], ["O", 0.5816, 0.0295, 0.8201], ["O", 0.8689, 0.8577, 0.4958], ["Hf", 0.2811, 0.6517, 0.7652], ["O", 0.1586, 0.7971, 0.6162], ["O", 0.4705, 0.8232, 0.9552], ["Hf", 0.6205, 0.8477, 0.8225], ["O", 0.0646, 0.2677, 0.6062], ["O", 0.0221, 0.9146, 0.8918], ["O", 0.1979, 0.5127, 0.7426], ["O", 0.3125, 0.7272, 0.711], ["O", 0.2492, 0.1947, 0.9155], ["O", 0.1618, 0.0732, 0.585], ["O", 0.7493, 0.491, 0.571], ["O", 0.0526, 0.7391, 0.9561], ["O", 0.2151, 0.778, 0.5227], ["Hf", 0.3295, 0.1232, 0.7392], ["O", 0.6539, 0.2779, 0.5359], ["O", 0.1273, 0.1194, 0.9833], ["Hf", 0.9084, 0.4015, 0.9242], ["O", 0.8592, 0.879, 0.9713], ["Hf", 0.1203, 0.8268, 0.8513], ["O", 0.1878, 0.3633, 0.6824], ["O", 0.3491, 0.6606, 0.5891], ["O", 0.2544, 0.9248, 0.8692], ["O", 0.6701, 0.2837, 0.6562], ["O", 0.066, 0.9232, 0.7997], ["Hf", 0.4124, 0.4916, 0.5929], ["Hf", 0.2777, 0.7135, 0.6457], ["O", 0.4546, 0.0691, 0.9144], ["O", 0.7303, 0.0452, 0.9498], ["O", 0.8757, 0.3766, 0.4963], ["O", 0.9039, 0.1019, 0.7901], ["Hf", 0.7574, 0.0632, 0.8178], ["O", 0.0986, 0.3087, 0.5263], ["O", 0.8392, 0.343, 0.6132], ["Hf", 0.9524, 0.3366, 0.5541], ["Hf", 0.3119, 0.5754, 0.8809], ["Hf", 0.3646, 0.9124, 0.8081], ["O", 0.4023, 0.8564, 0.488], ["O", 0.3413, 0.9503, 0.7436], ["O", 0.6882, 0.2135, 0.7951]]}, "definitions": "The barrier for holes is the channel's valence edge less the insulator's, and that for electrons is the insulator's conduction edge less the channel's. By our own rule, the glass's valence edge passes over one filled level for every 20 anions, which in oxides usually puts it 0.2 to 0.7 eV under the highest, and with nitrogen can put it further. Its conduction edge passes over up to as many empty levels that are spread over fewer than ten atoms.", "run_times": ["r²SCAN and HSE06 on the channel's crystal in our DFT code (8 atoms): 91 s on 16 vCPUs (AMD EPYC).", "melt, quench and vibrations of the glass with PET-MAD, 6 runs (99 atoms): 858 to 1,550 s each on 4 vCPUs (AMD EPYC, Intel Xeon).", "r²SCAN relaxation of the glass in our DFT code, 6 runs (99 atoms): 121 to 575 s each on 16 vCPUs (AMD EPYC, Intel Xeon).", "levels of the glass in our DFT code, once with HSE06 and twice with dielectric-dependent PBE0, 6 runs (99 atoms): 457 to 883 s each on 16 vCPUs (AMD EPYC, Intel Xeon).", "melt and quench of the insulator on the channel with PET-MAD, 10 runs (238 atoms): 566 to 1,304 s each on 16 vCPUs (AMD EPYC, Intel Xeon).", "r²SCAN relaxation of the stack in our DFT code, 10 runs (238 atoms): 305 to 1,353 s each on 16 vCPUs (AMD EPYC, Intel Xeon)."]}